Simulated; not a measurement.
{"material": "VNi₃ on Ga₂AsSb(001)", "family": "metallic compounds on III–V and II–VI semiconductors", "design": {"semiconductor": "Ga2AsSb", "face": "(001)", "contact": "VNi3"}, "name": "VNi₃ on Ga₂AsSb(001)", "semiconductor": "Ga2AsSb", "semiconductor_face": "(001)", "contact": "VNi3", "contact_structure": "relaxed from COD 1537762", "contact_space_group": "I4/mmm", "spin": "none, so any magnetic order is left out", "terminating_element": null, "segregated_element": null, "method": "Periodic cells of alternating semiconductor and contact, each with two interfaces and its own orientation of the contact, which takes the strain. The learned potential PET-MAD chose each cell's endings and arrangement. Our DFT code then relaxed all but the semiconductor's middle in r²SCAN (PAW, 480 eV). A barrier joins r²SCAN's Fermi level to the bulk's HSE06 band edges through the electrostatic potential in that middle, with spin–orbit coupling in the valence edge. It and the interface energy are means of the cell's two interfaces. The interface energy is against the bulk semiconductor and the strained contact, whose strain energy is the learned potential's, at the chemical potentials given, which are in the middle of any range that is left free, and against the pure element for any added atoms. That with no reservoir has each cell at the potentials that favour it least, of those that the two crystals allow with the difference between the two mixed elements held as given. A relaxation has settled once its forces are under 0.12 eV/Å and the next step promises under 0.03 eV, or once they are under 0.35 eV/Å and two steps have gained under 0.03 eV.", "check_against_measurements": {"summary": "This method failed its comparison with measurements on such contacts. Against 47 published barriers of cleanly laid contacts on III–V crystals, nearly all pure metals and two on an antimony-covered face, it was 0.30 eV off (root mean square), and 0.19 eV too low on average. The difference between two contacts on one crystal was 0.22 eV off, which is worse than the 0.17 eV of predicting none, though the difference between two semiconductors under one metal did beat that. These compounds, the ordered alloys and interface energies are unchecked. So these values are this method's, and aren't known to be a real contact's.", "properties": {}}, "notes": ["arsenic's chemical potential is against its layers as r²SCAN relaxed them, which lie much further apart than in grey arsenic", "every interface is clean and at 0 K; the search lets the outer 3 to 4 Å of each crystal mix, which for a reactive metal can take up most or all of the contact, as that may be only 11 Å thick", "the search is short and can miss the lowest arrangement, and the barriers have no image lowering or band bending", "the k-mesh is shifted to leave out the zone's centre, so states at a band's very edge aren't sampled; a negative barrier means that the Fermi level lies in the band, and its size is rough", "VASP supplied the band edges' small steps from the k-mesh to the true extrema, and the spin–orbit shift", "the two mixed elements' chemical potentials differ as the energies of formation of GaAs and GaSb do, or as nearly as the contact allows", "Ga₂AsSb is an ordered crystal, which stands for the alloy with equal parts", "a parent compound's calculated gap is 0.2 to 0.4 eV too narrow, so this crystal's is probably narrower than the real alloy's"], "caution": "Some of these results are doubtful; see the notes after them.", "electron_barrier_eV": 0.18, "hole_barrier_eV": 0.23, "hse06_band_gap_eV": 0.41, "interface_energy_J_per_m2": 0.86, "interface_energy_with_no_reservoir_J_per_m2": 1.08, "values_are": "means over the cells", "cells_without_a_result": 0, "barrier_standard_error_eV": 0.07, "barrier_standard_error_is": "from the 0.14 eV by which such a contact's cells usually scatter", "chemical_potentials_against_the_elements_eV": {"Ga": -0.2, "As": -0.63, "Sb": -0.2, "V": -0.45, "Ni": -0.15}, "cells": [{"contact_face": "(101)", "contact_strains_percent": [5.2, -4.3], "area_angstrom2": 69.7, "formula": "As13Ga32Ni60Sb16V15", "electron_barrier_eV": 0.11, "hole_barrier_eV": 0.3, "interface_energy_J_per_m2": 0.79, "rough_electron_barriers_at_the_semiconductors_upper_and_lower_faces_from_the_field_in_its_middle_eV": [0.28, -0.07], "depth_of_the_deepest_atom_whose_bonding_differs_from_the_bulks_angstrom": 4.3, "k_mesh": [4, 4, 1], "largest_force_eV_per_angstrom": 0.062, "relaxation_settled": true, "thickest_mixed_layer_angstrom": 1.6, "contact_atoms": 75, "contact_atoms_over_3.6_angstrom_from_the_semiconductors": 33, "structure_from_the_learned_potential": {"lattice_angstrom": [[0.0, 8.351, 0.0], [-8.351, -4.176, 0.0], [2.231, 2.144, 33.479]], "species": ["Ni", "Ni", "Ni", "Ni", "Ni", "V", "V", "V", "V", "V", "Ni", "Ni", "Ni", "Ni", "Ni", "Ni", "Ni", "Ni", "Ga", "Ga", "Ni", "Ni", "Ni", "Ni", "Ni", "Ga", "Ga", "Ni", "Ni", "Sb", "Sb", "Sb", "Sb", "Ga", "Ga", "Ga", "Ga", "As", "As", "As", "As", "Ga", "Ga", "Ga", "Ga", "Sb", "Sb", "Sb", "Sb", "Ga", "Ga", "Ga", "Ga", "As", "As", "As", "As", "Ga", "Ga", "Ga", "Ga", "Sb", "Sb", "Sb", "Sb", "Ga", "Ga", "Ga", "Ga", "As", "As", "As", "As", "Ga", "Ga", "Ga", "Ga", "Sb", "Sb", "Sb", "Sb", "Ga", "Ga", "Ga", "Ga", "As", "Ni", "Ni", "Ni", "Ni", "Ni", "Ni", "Ni", "Ni", "Ni", "Ni", "Ni", "Ni", "Ni", "Ni", "Ni", "V", "V", "V", "V", "V", "Ni", "Ni", "Ni", "Ni", "Ni", "Ni", "Ni", "Ni", "Ni", "Ni", "Ni", "Ni", "Ni", "Ni", "Ni", "V", "V", "V", "V", "V", "Ni", "Ni", "Ni", "Ni", "Ni", "Ni", "Ni", "Ni", "Ni", "Ni"], "cartesian_positions_angstrom": [[-0.933, 3.85, -15.602], [-4.317, 3.882, -15.58], [-7.65, 3.855, -15.559], [-2.674, -0.295, -15.52], [-5.939, -0.301, -15.5], [-7.649, 1.352, -14.837], [-4.301, 1.366, -14.811], [-0.94, 1.361, -14.813], [-2.651, 5.526, -14.736], [-5.99, -2.852, -14.672], [-2.628, 3.066, -14.107], [-5.96, 3.02, -14.049], [-1.002, 7.173, -14.035], [-7.594, -1.165, -13.955], [-4.308, -1.168, -13.814], [-0.924, 4.742, -13.314], [-7.724, -3.647, -13.164], [-4.287, 4.746, -13.149], [-2.482, 0.361, -12.891], [-6.062, 0.43, -12.849], [-4.194, 2.169, -12.545], [-1.023, 2.245, -12.539], [-7.662, 2.221, -12.526], [-2.49, 6.308, -12.155], [-6.047, -2.05, -12.119], [-6.028, 3.712, -11.722], [-2.503, 3.829, -11.713], [-4.261, -0.037, -11.329], [-8.061, -0.086, -11.315], [-8.017, -2.431, -10.565], [-0.559, 6.332, -10.461], [-4.238, 6.058, -10.394], [-4.3, 2.245, -10.079], [-8.289, -0.053, -8.887], [-4.202, -0.08, -8.743], [-0.009, 8.265, -8.64], [-4.143, 4.252, -8.416], [-6.282, -0.01, -7.357], [-6.298, 4.182, -7.216], [-2.12, 0.024, -7.322], [-1.965, 4.185, -7.303], [-6.281, -2.041, -5.895], [-6.265, 2.047, -5.902], [-2.07, 6.286, -5.915], [-2.087, 2.101, -5.908], [-4.176, 6.264, -4.326], [-4.176, 2.088, -4.326], [0.0, 6.264, -4.326], [-8.351, -2.088, -4.326], [-4.176, 0.0, -2.748], [-4.176, 4.176, -2.748], [0.0, 0.0, -2.748], [-8.351, 0.0, -2.748], [-6.264, 0.0, -1.374], [-6.264, 4.176, -1.374], [-2.088, 0.0, -1.374], [-2.088, 4.176, -1.374], [-6.264, -2.088, 0.0], [-6.264, 2.088, 0.0], [-2.088, 6.264, 0.0], [-2.088, 2.088, 0.0], [-4.176, 6.264, 1.579], [-4.176, 2.088, 1.579], [0.0, 6.264, 1.579], [-8.351, -2.088, 1.579], [-4.176, 0.0, 3.158], [-4.176, 4.176, 3.158], [0.0, 0.0, 3.158], [-8.351, 0.0, 3.158], [-6.264, 0.0, 4.531], [-6.264, 4.176, 4.531], [-2.088, 0.0, 4.531], [-2.088, 4.176, 4.531], [-6.256, -2.093, 5.879], [-6.273, 2.083, 5.887], [-2.088, 6.294, 5.997], [-2.089, 2.06, 5.886], [-0.006, 2.128, 7.472], [-4.166, 2.135, 7.478], [-4.286, -1.941, 7.609], [-8.25, 2.233, 7.618], [-5.415, 0.076, 9.259], [-0.412, 4.173, 9.249], [-3.728, 4.181, 9.254], [-7.082, 4.25, 9.264], [-2.076, 0.1, 9.451], [-7.128, 1.678, 9.921], [-5.372, -2.5, 9.92], [-0.41, 1.683, 9.936], [-3.735, 1.685, 9.938], [-2.068, 5.899, 9.985], [-5.435, 3.354, 10.824], [-7.062, -0.821, 10.824], [-2.071, 3.393, 10.832], [-3.756, -0.838, 10.859], [-0.39, 7.516, 10.862], [-5.429, 0.936, 11.61], [-7.069, -3.238, 11.612], [-3.75, 5.092, 11.635], [-0.393, 5.091, 11.637], [-2.073, 0.949, 11.645], [-3.754, 2.597, 12.357], [-0.391, 2.596, 12.358], [-2.072, 6.745, 12.383], [-7.071, 2.577, 12.38], [-5.427, -1.599, 12.382], [-5.418, 4.255, 13.192], [-3.748, 0.087, 13.194], [-0.398, 0.088, 13.197], [-7.077, 0.076, 13.193], [-2.071, 4.255, 13.191], [-2.073, 1.774, 13.973], [-3.748, 5.944, 13.975], [-5.407, 1.763, 13.973], [-7.087, -2.413, 13.979], [-0.397, 5.942, 13.974], [-2.075, -0.714, 14.776], [-3.74, 3.463, 14.758], [-5.416, -0.717, 14.779], [-7.08, 3.455, 14.772], [-0.402, 3.458, 14.763], [-2.074, 5.143, 15.539], [-3.728, 0.958, 15.552], [-5.422, 5.135, 15.553], [-7.07, 0.954, 15.55], [-0.422, 0.956, 15.555], [-0.404, 6.809, 16.339], [-2.077, 2.618, 16.328], [-3.748, -1.54, 16.346], [-5.385, 2.619, 16.326], [-7.095, -1.556, 16.341], [-2.089, 0.155, 17.188], [-3.726, 4.321, 17.109], [-5.376, 0.15, 17.158], [-7.104, 4.325, 17.122], [-0.414, 4.318, 17.103]]}, "structure_relaxed_in_r2scan": {"lattice_angstrom": [[0.0, 8.351, 0.0], [-8.351, -4.176, 0.0], [2.228, 2.139, 33.478]], "species": ["Ni", "Ni", "Ni", "Ni", "Ni", "V", "V", "V", "V", "V", "Ni", "Ni", "Ni", "Ni", "Ni", "Ni", "Ni", "Ni", "Ga", "Ga", "Ni", "Ni", "Ni", "Ni", "Ni", "Ga", "Ga", "Ni", "Ni", "Sb", "Sb", "Sb", "Sb", "Ga", "Ga", "Ga", "Ga", "As", "As", "As", "As", "Ga", "Ga", "Ga", "Ga", "Sb", "Sb", "Sb", "Sb", "Ga", "Ga", "Ga", "Ga", "As", "As", "As", "As", "Ga", "Ga", "Ga", "Ga", "Sb", "Sb", "Sb", "Sb", "Ga", "Ga", "Ga", "Ga", "As", "As", "As", "As", "Ga", "Ga", "Ga", "Ga", "Sb", "Sb", "Sb", "Sb", "Ga", "Ga", "Ga", "Ga", "As", "Ni", "Ni", "Ni", "Ni", "Ni", "Ni", "Ni", "Ni", "Ni", "Ni", "Ni", "Ni", "Ni", "Ni", "Ni", "V", "V", "V", "V", "V", "Ni", "Ni", "Ni", "Ni", "Ni", "Ni", "Ni", "Ni", "Ni", "Ni", "Ni", "Ni", "Ni", "Ni", "Ni", "V", "V", "V", "V", "V", "Ni", "Ni", "Ni", "Ni", "Ni", "Ni", "Ni", "Ni", "Ni", "Ni"], "cartesian_positions_angstrom": [[-0.927, 3.858, -15.597], [-4.312, 3.893, -15.565], [-7.646, 3.862, -15.547], [-2.677, -0.289, -15.507], [-5.931, -0.285, -15.478], [-7.64, 1.348, -14.822], [-4.287, 1.382, -14.804], [-0.94, 1.356, -14.808], [-2.651, 5.533, -14.733], [-5.97, -2.853, -14.671], [-2.614, 3.051, -14.108], [-5.951, 3.003, -14.048], [-1.004, 7.163, -14.039], [-7.584, -1.181, -13.942], [-4.312, -1.172, -13.802], [-0.928, 4.748, -13.32], [-7.726, -3.646, -13.158], [-4.274, 4.755, -13.132], [-2.481, 0.345, -12.87], [-6.044, 0.413, -12.815], [-4.164, 2.126, -12.54], [-1.02, 2.231, -12.54], [-7.642, 2.19, -12.522], [-2.483, 6.292, -12.139], [-6.056, -2.086, -12.116], [-6.02, 3.657, -11.721], [-2.488, 3.794, -11.692], [-4.251, -0.034, -11.267], [-8.09, -0.082, -11.312], [-8.015, -2.431, -10.581], [-0.553, 6.372, -10.468], [-4.251, 6.024, -10.441], [-4.301, 2.266, -10.069], [-8.299, -0.018, -8.905], [-4.198, -0.073, -8.757], [-0.017, 8.28, -8.644], [-4.154, 4.275, -8.417], [-6.282, -0.014, -7.367], [-6.308, 4.184, -7.211], [-2.125, 0.021, -7.319], [-1.968, 4.19, -7.302], [-6.286, -2.042, -5.9], [-6.264, 2.044, -5.909], [-2.067, 6.284, -5.916], [-2.091, 2.104, -5.913], [-4.176, 6.264, -4.326], [-4.176, 2.088, -4.326], [0.0, 6.264, -4.326], [-8.351, -2.088, -4.326], [-4.176, 0.0, -2.748], [-4.176, 4.176, -2.748], [0.0, 0.0, -2.748], [-8.351, 0.0, -2.748], [-6.264, 0.0, -1.374], [-6.264, 4.176, -1.374], [-2.088, 0.0, -1.374], [-2.088, 4.176, -1.374], [-6.264, -2.088, 0.0], [-6.264, 2.088, 0.0], [-2.088, 6.264, 0.0], [-2.088, 2.088, 0.0], [-4.176, 6.264, 1.579], [-4.176, 2.088, 1.579], [0.0, 6.264, 1.579], [-8.351, -2.088, 1.579], [-4.176, 0.0, 3.158], [-4.176, 4.176, 3.158], [0.0, 0.0, 3.158], [-8.351, 0.0, 3.158], [-6.264, 0.0, 4.531], [-6.264, 4.176, 4.531], [-2.088, 0.0, 4.531], [-2.088, 4.176, 4.531], [-6.25, -2.095, 5.893], [-6.277, 2.081, 5.895], [-2.09, 6.293, 6.021], [-2.09, 2.06, 5.889], [-0.012, 2.091, 7.474], [-4.163, 2.099, 7.476], [-4.291, -1.959, 7.616], [-8.239, 2.211, 7.62], [-5.429, 0.101, 9.263], [-0.403, 4.169, 9.24], [-3.746, 4.174, 9.243], [-7.069, 4.271, 9.269], [-2.077, 0.118, 9.473], [-7.139, 1.705, 9.919], [-5.369, -2.477, 9.924], [-0.415, 1.7, 9.958], [-3.732, 1.704, 9.96], [-2.073, 5.912, 9.969], [-5.439, 3.372, 10.848], [-7.061, -0.804, 10.841], [-2.072, 3.426, 10.827], [-3.764, -0.834, 10.872], [-0.386, 7.521, 10.874], [-5.435, 0.968, 11.62], [-7.063, -3.208, 11.626], [-3.741, 5.118, 11.64], [-0.405, 5.117, 11.641], [-2.072, 0.982, 11.655], [-3.746, 2.618, 12.364], [-0.396, 2.62, 12.37], [-2.07, 6.751, 12.395], [-7.066, 2.591, 12.39], [-5.432, -1.583, 12.392], [-5.416, 4.265, 13.19], [-3.747, 0.092, 13.19], [-0.397, 0.093, 13.192], [-7.076, 0.085, 13.189], [-2.073, 4.263, 13.193], [-2.075, 1.775, 13.981], [-3.752, 5.943, 13.984], [-5.409, 1.759, 13.975], [-7.089, -2.417, 13.985], [-0.394, 5.937, 13.982], [-2.074, -0.711, 14.781], [-3.745, 3.472, 14.762], [-5.414, -0.708, 14.787], [-7.078, 3.461, 14.78], [-0.4, 3.467, 14.766], [-2.078, 5.147, 15.543], [-3.727, 0.958, 15.547], [-5.42, 5.132, 15.562], [-7.067, 0.952, 15.556], [-0.422, 0.954, 15.551], [-0.404, 6.812, 16.344], [-2.078, 2.61, 16.326], [-3.749, -1.537, 16.353], [-5.38, 2.616, 16.329], [-7.098, -1.559, 16.345], [-2.098, 0.165, 17.188], [-3.718, 4.323, 17.104], [-5.379, 0.161, 17.172], [-7.097, 4.332, 17.126], [-0.425, 4.328, 17.094]]}}, {"contact_face": "(101)", "contact_strains_percent": [5.2, 2.6], "area_angstrom2": 104.6, "formula": "As22Ga48Ni106Sb24V28", "electron_barrier_eV": 0.09, "hole_barrier_eV": 0.32, "interface_energy_J_per_m2": 0.85, "depth_of_the_deepest_atom_whose_bonding_differs_from_the_bulks_angstrom": 5.9, "k_mesh": [4, 2, 1], "largest_force_eV_per_angstrom": 0.093, "relaxation_settled": true, "thickest_mixed_layer_angstrom": 2.4, "contact_atoms": 134, "contact_atoms_over_3.6_angstrom_from_the_semiconductors": 76, "structure_from_the_learned_potential": {"lattice_angstrom": [[-8.351, 0.0, 0.0], [-4.176, -12.527, 0.0], [2.959, 3.351, 36.492]], "species": ["Ni", "Ni", "Ni", "Ni", "Ni", "Ni", "Ni", "V", "V", "V", "V", "V", "V", "V", "Ni", "Ni", "Ni", "Ni", "Ni", "Ni", "Ni", "Ni", "Ni", "Ni", "Ni", "Ni", "Ni", "Ni", "Ni", "Ni", "Ni", "Ni", "Ni", "Ni", "Ni", "As", "Ga", "Ga", "Ga", "Ga", "Ga", "Ga", "Ni", "Sb", "Sb", "Sb", "Sb", "Sb", "Sb", "Ga", "Ga", "Ga", "Ga", "Ga", "Ga", "As", "As", "As", "As", "As", "As", "Ga", "Ga", "Ga", "Ga", "Ga", "Ga", "Sb", "Sb", "Sb", "Sb", "Sb", "Sb", "Ga", "Ga", "Ga", "Ga", "Ga", "Ga", "As", "As", "As", "As", "As", "As", "Ga", "Ga", "Ga", "Ga", "Ga", "Ga", "Sb", "Sb", "Sb", "Sb", "Sb", "Sb", "Ga", "Ga", "Ga", "Ga", "Ga", "Ga", "As", "As", "As", "As", "As", "As", "Ga", "Ga", "Ga", "Ga", "Ga", "Ga", "Sb", "Sb", "Sb", "Sb", "Sb", "Ni", "Sb", "Ga", "Ga", "As", "As", "Ga", "Ga", "Ga", "As", "Ni", "Ni", "Ni", "Ni", "Ni", "Ni", "Ni", "Ga", "Ni", "Ni", "Ni", "Ni", "Ni", "Ni", "Ni", "Ni", "Ni", "Ni", "Ni", "Ni", "Ni", "V", "V", "V", "V", "V", "V", "V", "Ni", "Ni", "Ni", "Ni", "Ni", "Ni", "Ni", "Ni", "Ni", "Ni", "Ni", "Ni", "Ni", "Ni", "Ni", "Ni", "Ni", "Ni", "Ni", "Ni", "Ni", "V", "V", "V", "V", "V", "V", "V", "Ni", "Ni", "Ni", "Ni", "Ni", "Ni", "Ni", "Ni", "Ni", "Ni", "Ni", "Ni", "Ni", "Ni", "Ni", "Ni", "Ni", "Ni", "Ni", "Ni", "Ni", "V", "V", "V", "V", "V", "V", "V", "Ni", "Ni", "Ni", "Ni", "Ni", "Ni", "Ni", "Ni", "Ni", "Ni", "Ni", "Ni", "Ni", "Ni"], "cartesian_positions_angstrom": [[-1.957, -0.392, -15.76], [-6.133, -9.35, -15.763], [-10.307, -7.537, -15.757], [-1.966, -3.959, -15.747], [-10.308, -11.121, -15.742], [-6.129, -5.761, -15.741], [-6.144, -2.168, -15.72], [-3.679, -5.769, -14.97], [-7.854, -11.112, -14.963], [-3.689, -9.34, -14.962], [-7.874, -7.548, -14.958], [-3.674, -2.176, -14.954], [-7.887, -0.393, -14.946], [-7.866, -3.95, -14.935], [-5.346, -0.374, -14.271], [-5.379, -7.582, -14.27], [-5.375, -3.963, -14.268], [-5.389, -11.137, -14.256], [-9.558, -9.316, -14.251], [-1.222, -2.18, -14.252], [-9.58, -5.736, -14.251], [-7.154, -9.31, -13.484], [-2.949, -0.366, -13.476], [-2.972, -7.578, -13.482], [-7.186, -5.763, -13.474], [-2.982, -3.97, -13.462], [-11.352, -11.144, -13.451], [-7.18, -2.124, -13.357], [-4.671, -5.802, -12.753], [-8.802, -11.096, -12.674], [-4.661, -9.358, -12.663], [-4.661, -2.16, -12.66], [-8.854, -7.518, -12.655], [-0.501, -0.394, -12.661], [-8.796, -3.965, -12.658], [-6.115, -0.32, -12.122], [-6.286, -3.995, -12.08], [-6.258, -7.566, -12.048], [-2.174, -2.192, -12.017], [-6.29, -11.113, -12.014], [-2.161, -5.753, -12.014], [-10.416, -9.323, -12.007], [-4.047, -4.096, -11.149], [-8.219, -2.164, -10.563], [-8.252, -6.306, -10.429], [-4.079, -10.355, -10.361], [-8.299, -10.405, -10.268], [-4.266, -6.429, -10.284], [-4.145, -1.861, -10.174], [-8.309, -0.039, -8.82], [-8.382, -4.168, -8.758], [-8.328, -8.292, -8.665], [-4.22, -4.173, -8.697], [-4.172, -8.452, -8.54], [-8.359, -12.348, -8.514], [-10.405, -8.347, -7.261], [-2.112, -4.192, -7.341], [-6.276, -8.332, -7.24], [-6.294, -4.167, -7.334], [-10.48, -12.53, -7.28], [-6.2, -12.522, -7.315], [-10.445, -10.441, -5.896], [-10.438, -6.245, -5.907], [-6.255, -10.446, -5.9], [-6.265, -6.226, -5.904], [-6.269, -2.101, -5.912], [-2.084, -2.101, -5.929], [-8.351, -10.439, -4.326], [-8.351, -6.264, -4.326], [-4.176, -10.439, -4.326], [-4.176, -6.264, -4.326], [-4.176, -2.088, -4.326], [-8.351, -2.088, -4.326], [-8.351, -8.351, -2.748], [-8.351, -4.176, -2.748], [-4.176, -8.351, -2.748], [-4.176, -4.176, -2.748], [-8.351, -12.527, -2.748], [0.0, 0.0, -2.748], [-10.439, -8.351, -1.374], [-2.088, -4.176, -1.374], [-6.264, -8.351, -1.374], [-6.264, -4.176, -1.374], [-10.439, -12.527, -1.374], [-6.264, -12.527, -1.374], [-10.439, -10.439, 0.0], [-10.439, -6.264, 0.0], [-6.264, -10.439, 0.0], [-6.264, -6.264, 0.0], [-6.264, -2.088, 0.0], [-2.088, -2.088, 0.0], [-8.351, -10.439, 1.579], [-8.351, -6.264, 1.579], [-4.176, -10.439, 1.579], [-4.176, -6.264, 1.579], [-4.176, -2.088, 1.579], [-8.351, -2.088, 1.579], [-8.351, -8.351, 3.158], [-8.351, -4.176, 3.158], [-4.176, -8.351, 3.158], [-4.176, -4.176, 3.158], [-8.351, -12.527, 3.158], [0.0, 0.0, 3.158], [-10.439, -8.351, 4.531], [-2.088, -4.176, 4.531], [-6.264, -8.351, 4.531], [-6.264, -4.176, 4.531], [-10.439, -12.527, 4.531], [-6.264, -12.527, 4.531], [-10.421, -10.409, 5.888], [-10.444, -6.232, 5.933], [-6.307, -10.494, 5.903], [-6.459, -6.288, 5.822], [-6.339, -2.063, 5.988], [-1.956, -2.12, 6.015], [-4.133, -1.558, 7.468], [-4.434, -5.522, 7.348], [-8.386, -11.026, 7.508], [-8.304, -7.139, 7.556], [-4.181, -10.236, 7.459], [-2.148, -6.042, 8.333], [-8.278, -2.149, 7.928], [-4.974, -7.861, 8.598], [-5.948, -3.538, 8.724], [-6.659, -13.058, 9.722], [-2.477, -4.122, 9.609], [-6.906, -5.91, 9.587], [-11.068, -11.36, 9.491], [-6.978, -9.575, 9.565], [-2.446, -7.866, 9.732], [-4.264, -13.18, 10.036], [-4.283, -9.577, 10.106], [-8.433, -4.017, 9.962], [-8.54, -11.396, 10.088], [-4.176, -2.398, 9.941], [-4.275, -5.982, 10.028], [-8.458, -7.746, 10.189], [-6.02, -0.867, 10.726], [-1.747, -2.373, 10.98], [-5.956, -4.123, 10.98], [-10.098, -5.936, 10.918], [-5.962, -7.776, 10.875], [-5.931, -11.277, 10.968], [-10.104, -9.652, 10.961], [-7.696, -2.411, 11.712], [-11.91, -11.371, 11.732], [-7.774, -13.152, 11.733], [-3.574, -7.763, 11.733], [-7.731, -5.921, 11.76], [-3.53, -4.189, 11.698], [-7.731, -9.57, 11.774], [-5.206, -13.125, 12.44], [-5.214, -9.539, 12.459], [-9.368, -4.187, 12.438], [-5.237, -5.972, 12.394], [-9.378, -11.351, 12.491], [-9.4, -7.775, 12.448], [-5.177, -2.484, 12.515], [-11.091, -13.152, 13.203], [-2.767, -2.405, 13.239], [-6.942, -4.181, 13.248], [-6.95, -7.755, 13.205], [-2.771, -5.979, 13.212], [-6.952, -11.361, 13.24], [-11.134, -9.571, 13.227], [-4.465, -11.358, 13.984], [-8.642, -13.148, 13.995], [-8.633, -2.395, 13.964], [-4.449, -4.214, 13.98], [-8.655, -5.982, 13.989], [-4.476, -7.757, 13.978], [-8.658, -9.563, 13.992], [-10.349, -11.36, 14.717], [-6.157, -13.143, 14.714], [-6.164, -2.403, 14.728], [-1.978, -4.195, 14.707], [-6.163, -5.982, 14.706], [-10.345, -7.772, 14.708], [-6.174, -9.555, 14.709], [-7.898, -11.357, 15.487], [-12.067, -13.146, 15.474], [-3.717, -2.406, 15.485], [-7.897, -4.193, 15.488], [-3.714, -5.995, 15.481], [-7.893, -7.764, 15.481], [-3.729, -9.558, 15.472], [-9.63, -9.563, 16.245], [-5.456, -11.35, 16.242], [-9.624, -13.141, 16.252], [-1.27, -2.405, 16.239], [-5.446, -4.196, 16.244], [-9.624, -5.986, 16.246], [-5.452, -7.772, 16.243], [-11.331, -11.352, 16.989], [-7.152, -13.141, 16.995], [-7.151, -2.402, 16.995], [-2.975, -4.193, 16.988], [-7.147, -5.983, 16.99], [-2.975, -7.774, 16.987], [-7.156, -9.562, 16.991], [-8.853, -11.351, 17.741], [-4.673, -13.14, 17.726], [-4.673, -2.403, 17.74], [-8.847, -4.193, 17.733], [-4.673, -5.984, 17.734], [-8.85, -7.775, 17.735], [-4.673, -9.565, 17.725], [-6.412, -11.351, 18.513], [-10.582, -13.142, 18.505], [-2.23, -2.404, 18.506], [-6.4, -4.19, 18.504], [-2.229, -5.988, 18.499], [-6.408, -7.779, 18.508], [-10.58, -9.567, 18.499], [-8.136, -9.564, 19.275], [-3.961, -11.354, 19.257], [-8.136, -13.138, 19.278], [-8.132, -2.4, 19.258], [-3.959, -4.195, 19.266], [-8.134, -5.984, 19.262], [-3.959, -7.78, 19.253], [-9.836, -11.355, 20.007], [-5.659, -13.137, 19.99], [-5.656, -2.394, 20.011], [-9.835, -4.197, 19.988], [-5.663, -5.984, 19.995], [-9.835, -7.776, 20.0], [-5.65, -9.564, 19.984]]}, "structure_relaxed_in_r2scan": {"lattice_angstrom": [[-8.351, 0.0, 0.0], [-4.176, -12.527, 0.0], [2.96, 3.356, 36.497]], "species": ["Ni", "Ni", "Ni", "Ni", "Ni", "Ni", "Ni", "V", "V", "V", "V", "V", "V", "V", "Ni", "Ni", "Ni", "Ni", "Ni", "Ni", "Ni", "Ni", "Ni", "Ni", "Ni", "Ni", "Ni", "Ni", "Ni", "Ni", "Ni", "Ni", "Ni", "Ni", "Ni", "As", "Ga", "Ga", "Ga", "Ga", "Ga", "Ga", "Ni", "Sb", "Sb", "Sb", "Sb", "Sb", "Sb", "Ga", "Ga", "Ga", "Ga", "Ga", "Ga", "As", "As", "As", "As", "As", "As", "Ga", "Ga", "Ga", "Ga", "Ga", "Ga", "Sb", "Sb", "Sb", "Sb", "Sb", "Sb", "Ga", "Ga", "Ga", "Ga", "Ga", "Ga", "As", "As", "As", "As", "As", "As", "Ga", "Ga", "Ga", "Ga", "Ga", "Ga", "Sb", "Sb", "Sb", "Sb", "Sb", "Sb", "Ga", "Ga", "Ga", "Ga", "Ga", "Ga", "As", "As", "As", "As", "As", "As", "Ga", "Ga", "Ga", "Ga", "Ga", "Ga", "Sb", "Sb", "Sb", "Sb", "Sb", "Ni", "Sb", "Ga", "Ga", "As", "As", "Ga", "Ga", "Ga", "As", "Ni", "Ni", "Ni", "Ni", "Ni", "Ni", "Ni", "Ga", "Ni", "Ni", "Ni", "Ni", "Ni", "Ni", "Ni", "Ni", "Ni", "Ni", "Ni", "Ni", "Ni", "V", "V", "V", "V", "V", "V", "V", "Ni", "Ni", "Ni", "Ni", "Ni", "Ni", "Ni", "Ni", "Ni", "Ni", "Ni", "Ni", "Ni", "Ni", "Ni", "Ni", "Ni", "Ni", "Ni", "Ni", "Ni", "V", "V", "V", "V", "V", "V", "V", "Ni", "Ni", "Ni", "Ni", "Ni", "Ni", "Ni", "Ni", "Ni", "Ni", "Ni", "Ni", "Ni", "Ni", "Ni", "Ni", "Ni", "Ni", "Ni", "Ni", "Ni", "V", "V", "V", "V", "V", "V", "V", "Ni", "Ni", "Ni", "Ni", "Ni", "Ni", "Ni", "Ni", "Ni", "Ni", "Ni", "Ni", "Ni", "Ni"], "cartesian_positions_angstrom": [[-1.961, -0.393, -15.753], [-6.132, -9.349, -15.755], [-10.308, -7.537, -15.748], [-1.972, -3.96, -15.744], [-10.313, -11.115, -15.73], [-6.136, -5.762, -15.732], [-6.154, -2.167, -15.702], [-3.672, -5.764, -14.98], [-7.848, -11.119, -14.966], [-3.684, -9.327, -14.955], [-7.87, -7.552, -14.953], [-3.666, -2.177, -14.953], [-7.893, -0.392, -14.937], [-7.866, -3.954, -14.928], [-5.32, -0.366, -14.275], [-5.359, -7.577, -14.275], [-5.347, -3.968, -14.29], [-5.386, -11.148, -14.253], [-9.542, -9.31, -14.252], [-1.215, -2.183, -14.255], [-9.568, -5.73, -14.246], [-7.159, -9.313, -13.498], [-2.939, -0.366, -13.464], [-2.968, -7.574, -13.48], [-7.196, -5.755, -13.476], [-2.98, -3.978, -13.466], [-11.373, -11.14, -13.45], [-7.205, -2.112, -13.36], [-4.644, -5.806, -12.757], [-8.794, -11.095, -12.687], [-4.669, -9.36, -12.668], [-4.66, -2.151, -12.668], [-8.855, -7.508, -12.645], [-0.532, -0.409, -12.632], [-8.787, -3.965, -12.636], [-6.092, -0.31, -12.121], [-6.242, -3.993, -12.095], [-6.267, -7.577, -12.058], [-2.217, -2.215, -12.012], [-6.288, -11.103, -11.987], [-2.181, -5.748, -11.986], [-10.4, -9.315, -11.994], [-3.988, -4.113, -11.146], [-8.271, -2.165, -10.605], [-8.303, -6.328, -10.423], [-4.099, -10.311, -10.365], [-8.345, -10.434, -10.262], [-4.424, -6.412, -10.26], [-4.19, -1.882, -10.162], [-8.282, -0.026, -8.868], [-8.377, -4.163, -8.787], [-8.314, -8.305, -8.678], [-4.22, -4.189, -8.691], [-4.142, -8.433, -8.537], [-8.349, -12.358, -8.505], [-10.386, -8.342, -7.251], [-2.105, -4.191, -7.342], [-6.26, -8.344, -7.243], [-6.297, -4.169, -7.325], [-10.476, -12.532, -7.268], [-6.178, -12.53, -7.326], [-10.445, -10.438, -5.898], [-10.432, -6.242, -5.906], [-6.251, -10.455, -5.908], [-6.267, -6.239, -5.906], [-6.273, -2.103, -5.912], [-2.078, -2.101, -5.935], [-8.351, -10.439, -4.326], [-8.351, -6.264, -4.326], [-4.176, -10.439, -4.326], [-4.176, -6.264, -4.326], [-4.176, -2.088, -4.326], [-8.351, -2.088, -4.326], [-8.351, -8.351, -2.748], [-8.351, -4.176, -2.748], [-4.176, -8.351, -2.748], [-4.176, -4.176, -2.748], [-8.351, -12.527, -2.748], [0.0, 0.0, -2.748], [-10.439, -8.351, -1.374], [-2.088, -4.176, -1.374], [-6.264, -8.351, -1.374], [-6.264, -4.176, -1.374], [-10.439, -12.527, -1.374], [-6.264, -12.527, -1.374], [-10.439, -10.439, 0.0], [-10.439, -6.264, 0.0], [-6.264, -10.439, 0.0], [-6.264, -6.264, 0.0], [-6.264, -2.088, 0.0], [-2.088, -2.088, 0.0], [-8.351, -10.439, 1.579], [-8.351, -6.264, 1.579], [-4.176, -10.439, 1.579], [-4.176, -6.264, 1.579], [-4.176, -2.088, 1.579], [-8.351, -2.088, 1.579], [-8.351, -8.351, 3.158], [-8.351, -4.176, 3.158], [-4.176, -8.351, 3.158], [-4.176, -4.176, 3.158], [-8.351, -12.527, 3.158], [0.0, 0.0, 3.158], [-10.439, -8.351, 4.531], [-2.088, -4.176, 4.531], [-6.264, -8.351, 4.531], [-6.264, -4.176, 4.531], [-10.439, -12.527, 4.531], [-6.264, -12.527, 4.531], [-10.426, -10.41, 5.902], [-10.442, -6.242, 5.937], [-6.34, -10.488, 5.928], [-6.459, -6.285, 5.848], [-6.347, -2.068, 5.965], [-1.938, -2.117, 6.013], [-4.138, -1.572, 7.43], [-4.423, -5.472, 7.33], [-8.409, -11.094, 7.518], [-8.33, -7.138, 7.543], [-4.19, -10.228, 7.462], [-2.193, -6.025, 8.33], [-8.246, -2.1, 7.925], [-4.912, -7.854, 8.594], [-5.909, -3.552, 8.772], [-6.639, -13.054, 9.731], [-2.418, -4.098, 9.609], [-6.91, -5.92, 9.605], [-11.054, -11.363, 9.517], [-6.922, -9.595, 9.613], [-2.4, -7.859, 9.737], [-4.214, -13.195, 10.054], [-4.294, -9.59, 10.1], [-8.352, -3.965, 9.894], [-8.528, -11.372, 10.09], [-4.144, -2.368, 9.925], [-4.326, -5.955, 9.979], [-8.418, -7.77, 10.162], [-6.005, -0.872, 10.729], [-1.718, -2.367, 11.002], [-5.942, -4.121, 11.007], [-10.088, -5.925, 10.909], [-5.944, -7.76, 10.881], [-5.918, -11.283, 11.005], [-10.109, -9.656, 10.983], [-7.706, -2.414, 11.742], [-11.921, -11.369, 11.745], [-7.777, -13.154, 11.74], [-3.582, -7.746, 11.714], [-7.738, -5.909, 11.761], [-3.537, -4.189, 11.686], [-7.75, -9.568, 11.788], [-5.185, -13.131, 12.445], [-5.226, -9.525, 12.45], [-9.356, -4.174, 12.434], [-5.232, -5.96, 12.396], [-9.386, -11.355, 12.479], [-9.401, -7.77, 12.437], [-5.171, -2.473, 12.518], [-11.093, -13.152, 13.203], [-2.778, -2.405, 13.234], [-6.952, -4.176, 13.255], [-6.959, -7.748, 13.191], [-2.779, -5.972, 13.195], [-6.973, -11.36, 13.24], [-11.153, -9.554, 13.22], [-4.476, -11.346, 13.993], [-8.638, -13.141, 14.011], [-8.64, -2.395, 13.99], [-4.45, -4.208, 13.975], [-8.661, -5.979, 13.99], [-4.48, -7.753, 13.974], [-8.677, -9.565, 13.998], [-10.357, -11.354, 14.714], [-6.163, -13.139, 14.72], [-6.162, -2.397, 14.727], [-1.985, -4.197, 14.706], [-6.168, -5.984, 14.705], [-10.351, -7.763, 14.703], [-6.186, -9.548, 14.703], [-7.91, -11.347, 15.489], [-12.079, -13.137, 15.477], [-3.722, -2.402, 15.49], [-7.904, -4.194, 15.494], [-3.722, -5.99, 15.48], [-7.903, -7.756, 15.477], [-3.741, -9.554, 15.472], [-9.644, -9.557, 16.248], [-5.472, -11.341, 16.246], [-9.636, -13.133, 16.256], [-1.287, -2.405, 16.245], [-5.453, -4.192, 16.244], [-9.635, -5.985, 16.246], [-5.461, -7.767, 16.243], [-11.338, -11.345, 16.988], [-7.158, -13.137, 16.999], [-7.157, -2.397, 16.99], [-2.981, -4.195, 16.988], [-7.151, -5.983, 16.989], [-2.983, -7.772, 16.983], [-7.16, -9.555, 16.993], [-8.855, -11.345, 17.747], [-4.674, -13.136, 17.722], [-4.676, -2.397, 17.743], [-8.85, -4.192, 17.735], [-4.674, -5.982, 17.735], [-8.852, -7.773, 17.741], [-4.675, -9.558, 17.729], [-6.415, -11.344, 18.515], [-10.582, -13.134, 18.505], [-2.233, -2.402, 18.506], [-6.404, -4.182, 18.501], [-2.23, -5.99, 18.498], [-6.41, -7.771, 18.51], [-10.579, -9.559, 18.501], [-8.143, -9.557, 19.284], [-3.968, -11.349, 19.259], [-8.142, -13.132, 19.285], [-8.138, -2.395, 19.254], [-3.969, -4.192, 19.266], [-8.14, -5.978, 19.264], [-3.963, -7.774, 19.254], [-9.848, -11.346, 20.007], [-5.666, -13.133, 19.974], [-5.668, -2.388, 20.008], [-9.849, -4.195, 19.983], [-5.674, -5.978, 19.995], [-9.84, -7.772, 20.006], [-5.66, -9.56, 19.978]]}}, {"contact_face": "(101)", "contact_strains_percent": [-0.7, -4.9], "area_angstrom2": 104.6, "formula": "As23Ga46Ni103Sb23V32", "electron_barrier_eV": 0.2, "hole_barrier_eV": 0.21, "interface_energy_J_per_m2": 0.87, "rough_electron_barriers_at_the_semiconductors_upper_and_lower_faces_from_the_field_in_its_middle_eV": [0.3, 0.11], "depth_of_the_deepest_atom_whose_bonding_differs_from_the_bulks_angstrom": 4.3, "k_mesh": [4, 2, 1], "largest_force_eV_per_angstrom": 0.049, "relaxation_settled": true, "thickest_mixed_layer_angstrom": 0.3, "contact_atoms": 135, "contact_atoms_over_3.6_angstrom_from_the_semiconductors": 80, "structure_from_the_learned_potential": {"lattice_angstrom": [[4.176, 8.351, 0.0], [-8.351, 8.351, 0.0], [3.152, -5.269, 35.983]], "species": ["Ni", "Ni", "Ni", "Ni", "Ni", "Ni", "Ni", "Ni", "Ni", "Ni", "Ni", "Ni", "Ni", "Ni", "Ni", "Ni", "V", "V", "V", "V", "V", "V", "V", "V", "Ni", "Ni", "Ni", "Ni", "Ni", "Ni", "Ni", "Ni", "Ni", "Ni", "Ni", "Ni", "Ga", "Ni", "Ni", "Ni", "Ga", "Ga", "Ga", "Sb", "Sb", "Sb", "Sb", "Sb", "Ga", "Ga", "Ga", "Ga", "Ga", "Ga", "As", "As", "As", "As", "As", "As", "Ga", "Ga", "Ga", "Ga", "Ga", "Ga", "Sb", "Sb", "Sb", "Sb", "Sb", "Sb", "Ga", "Ga", "Ga", "Ga", "Ga", "Ga", "As", "As", "As", "As", "As", "As", "Ga", "Ga", "Ga", "Ga", "Ga", "Ga", "Sb", "Sb", "Sb", "Sb", "Sb", "Sb", "Ga", "Ga", "Ga", "Ga", "Ga", "Ga", "As", "As", "As", "As", "As", "As", "Ga", "Ga", "Ga", "Ga", "Ga", "Ga", "Ga", "Sb", "Sb", "Sb", "Sb", "Sb", "Sb", "Ga", "Ga", "Ga", "Ga", "Ga", "As", "As", "As", "As", "As", "Ni", "Ni", "Ni", "Ni", "Ni", "Ni", "Ni", "Ni", "Ni", "Ni", "Ni", "Ni", "Ni", "Ni", "Ni", "Ni", "V", "V", "V", "V", "V", "V", "V", "V", "Ni", "Ni", "Ni", "Ni", "Ni", "Ni", "Ni", "Ni", "Ni", "Ni", "Ni", "Ni", "Ni", "Ni", "Ni", "Ni", "Ni", "Ni", "Ni", "Ni", "Ni", "Ni", "Ni", "Ni", "V", "V", "V", "V", "V", "V", "V", "V", "Ni", "Ni", "Ni", "Ni", "Ni", "Ni", "Ni", "Ni", "Ni", "Ni", "Ni", "Ni", "Ni", "Ni", "Ni", "Ni", "Ni", "Ni", "Ni", "Ni", "Ni", "Ni", "Ni", "Ni", "V", "V", "V", "V", "V", "V", "V", "V", "Ni", "Ni", "Ni", "Ni", "Ni", "Ni", "Ni", "Ni"], "cartesian_positions_angstrom": [[-4.466, 9.512, -14.98], [-1.884, 11.579, -14.981], [0.229, 3.241, -14.984], [-3.434, 5.324, -14.979], [-0.828, 7.408, -14.979], [-7.097, 7.418, -14.964], [-5.505, 13.688, -14.972], [1.775, 9.494, -14.972], [-2.045, 3.442, -14.2], [-4.12, 11.814, -14.178], [0.609, 5.54, -14.182], [-6.708, 9.734, -14.164], [-0.484, 9.687, -14.171], [3.16, 7.626, -14.167], [-3.082, 7.63, -14.172], [-1.516, 13.895, -14.153], [-0.161, 11.974, -13.442], [-1.616, 5.77, -13.41], [-5.289, 7.829, -13.389], [0.931, 7.782, -13.365], [-0.595, 1.569, -13.355], [-2.701, 9.893, -13.352], [-6.294, 12.018, -13.349], [-3.754, 14.088, -13.322], [-0.24, 3.885, -12.637], [-7.588, 8.071, -12.607], [1.307, 10.096, -12.59], [-4.886, 10.13, -12.557], [-3.86, 5.913, -12.568], [-2.417, 12.24, -12.545], [-1.388, 8.048, -12.503], [2.367, 5.924, -12.506], [-6.138, 6.294, -11.717], [-7.143, 10.45, -11.748], [2.66, 8.252, -11.697], [-0.957, 10.445, -11.711], [-2.469, 3.924, -11.718], [0.053, 6.198, -11.705], [-3.777, 8.156, -11.419], [-4.744, 12.378, -11.394], [-0.761, 12.771, -10.885], [-6.004, 8.598, -10.891], [1.303, 4.328, -10.794], [0.358, 8.588, -10.67], [-4.216, 14.767, -10.565], [-3.2, 10.517, -10.571], [-2.253, 6.398, -10.54], [-0.872, 2.081, -10.429], [-4.057, 8.264, -8.929], [-4.271, 12.514, -8.84], [4.051, 8.4, -8.626], [0.127, 5.046, -8.656], [-4.2, 4.313, -8.586], [0.002, 7.518, -8.228], [-2.16, 12.548, -7.326], [-6.226, 8.354, -7.441], [-6.247, 12.533, -7.299], [2.084, 8.322, -7.143], [-2.044, 4.219, -7.383], [-2.145, 8.337, -7.273], [-2.099, 10.455, -5.921], [-6.273, 6.289, -5.937], [-6.258, 10.425, -5.947], [2.127, 6.207, -5.856], [2.091, 10.5, -5.915], [-2.124, 6.244, -5.905], [0.0, 10.439, -4.326], [-4.176, 6.264, -4.326], [-4.176, 10.439, -4.326], [-4.176, 14.615, -4.326], [0.0, 2.088, -4.326], [0.0, 6.264, -4.326], [-4.176, 4.176, -2.748], [-4.176, 8.351, -2.748], [-4.176, 12.527, -2.748], [0.0, 0.0, -2.748], [0.0, 4.176, -2.748], [0.0, 8.351, -2.748], [-2.088, 12.527, -1.374], [-6.264, 8.351, -1.374], [-6.264, 12.527, -1.374], [2.088, 8.351, -1.374], [-2.088, 4.176, -1.374], [-2.088, 8.351, -1.374], [-2.088, 10.439, 0.0], [-6.264, 6.264, 0.0], [-6.264, 10.439, 0.0], [2.088, 6.264, 0.0], [2.088, 10.439, 0.0], [-2.088, 6.264, 0.0], [0.0, 10.439, 1.579], [-4.176, 6.264, 1.579], [-4.176, 10.439, 1.579], [-4.176, 14.615, 1.579], [0.0, 2.088, 1.579], [0.0, 6.264, 1.579], [-4.176, 4.176, 3.158], [-4.176, 8.351, 3.158], [-4.176, 12.527, 3.158], [0.0, 0.0, 3.158], [0.0, 4.176, 3.158], [0.0, 8.351, 3.158], [-2.088, 12.527, 4.531], [-6.264, 8.351, 4.531], [-6.264, 12.527, 4.531], [2.088, 8.351, 4.531], [-2.088, 4.176, 4.531], [-2.088, 8.351, 4.531], [-2.097, 10.458, 5.848], [-6.282, 6.233, 6.008], [-6.328, 10.416, 5.857], [2.063, 6.306, 5.97], [2.248, 10.441, 5.9], [-2.043, 6.231, 5.946], [0.032, 4.32, 8.336], [-0.03, 6.764, 7.525], [0.044, 11.002, 7.347], [-4.166, 14.752, 7.692], [-4.166, 5.582, 7.572], [-4.231, 9.949, 7.555], [0.106, 1.807, 7.616], [-1.763, 9.672, 8.887], [-4.455, 12.333, 8.725], [-3.866, 15.993, 10.299], [-5.407, 9.734, 10.366], [-4.344, 5.59, 10.35], [0.87, 9.72, 10.519], [-1.822, 7.579, 10.528], [1.912, 5.566, 10.47], [-0.774, 3.553, 10.593], [-2.73, 11.878, 10.529], [0.638, 1.682, 11.153], [-1.43, 10.003, 11.225], [-0.359, 5.852, 11.273], [2.209, 7.893, 11.216], [-3.01, 3.682, 11.27], [-5.099, 12.092, 11.123], [-4.044, 7.892, 11.271], [-2.44, 14.18, 11.258], [-6.355, 8.159, 12.033], [0.988, 3.987, 12.138], [-0.095, 8.157, 12.145], [-2.691, 6.007, 12.137], [-3.734, 10.258, 12.109], [-1.623, 1.857, 12.146], [-4.761, 14.42, 12.109], [-1.071, 12.337, 12.138], [-0.232, 0.028, 12.866], [-6.009, 10.461, 12.882], [-4.95, 6.304, 12.894], [-2.364, 8.383, 12.962], [0.281, 10.476, 12.982], [1.325, 6.313, 12.962], [-3.382, 12.573, 12.952], [-1.301, 4.219, 12.995], [-5.603, 12.742, 13.719], [-4.58, 8.581, 13.714], [-2.996, 14.845, 13.72], [1.7, 8.574, 13.739], [-0.916, 6.493, 13.764], [-1.952, 10.658, 13.74], [-3.524, 4.393, 13.765], [0.136, 2.316, 13.739], [-6.823, 8.792, 14.507], [-4.216, 10.875, 14.523], [-3.173, 6.703, 14.54], [-0.558, 8.796, 14.552], [3.107, 6.706, 14.528], [-1.602, 12.97, 14.537], [0.494, 4.623, 14.547], [-2.12, 2.527, 14.553], [-3.858, 13.187, 15.355], [-2.823, 9.01, 15.363], [0.847, 6.928, 15.367], [-6.463, 11.094, 15.344], [-5.424, 6.925, 15.346], [-0.206, 11.1, 15.379], [-1.77, 4.838, 15.379], [-0.719, 0.654, 15.342], [-2.45, 11.304, 16.151], [-1.404, 7.13, 16.163], [2.257, 5.041, 16.152], [-5.062, 9.214, 16.15], [-4.015, 5.042, 16.169], [1.211, 9.216, 16.162], [-0.353, 2.951, 16.157], [-3.486, 15.481, 16.148], [-2.077, 13.598, 16.958], [-1.035, 9.426, 16.966], [2.626, 7.336, 16.957], [-4.687, 11.51, 16.953], [-3.644, 7.336, 16.96], [-2.599, 3.161, 16.969], [0.013, 5.251, 16.963], [-7.297, 9.42, 16.951], [-4.333, 13.82, 17.766], [-3.292, 9.648, 17.773], [0.368, 7.564, 17.778], [1.406, 3.379, 17.766], [-5.901, 7.554, 17.766], [-0.682, 11.736, 17.783], [-2.247, 5.474, 17.78], [-1.2, 1.292, 17.77], [-2.938, 11.952, 18.588], [-1.891, 7.783, 18.589], [1.759, 5.688, 18.58], [-5.551, 9.862, 18.581], [-4.504, 5.688, 18.591], [0.717, 9.867, 18.592], [-0.851, 3.6, 18.587], [-3.98, 16.125, 18.586], [-1.526, 10.076, 19.393], [-0.486, 5.9, 19.377], [-5.18, 12.158, 19.377], [-4.132, 7.983, 19.383], [-3.094, 3.81, 19.396], [2.129, 7.985, 19.391], [0.557, 1.719, 19.384], [-2.568, 14.241, 19.387], [-1.159, 12.37, 20.206], [-0.107, 8.198, 20.2], [-4.82, 14.44, 20.178], [-3.77, 10.277, 20.185], [-2.718, 6.109, 20.19], [-1.683, 1.925, 20.193], [0.931, 4.011, 20.184], [-6.371, 8.187, 20.184]]}, "structure_relaxed_in_r2scan": {"lattice_angstrom": [[4.176, 8.351, 0.0], [-8.351, 8.351, 0.0], [3.154, -5.276, 35.993]], "species": ["Ni", "Ni", "Ni", "Ni", "Ni", "Ni", "Ni", "Ni", "Ni", "Ni", "Ni", "Ni", "Ni", "Ni", "Ni", "Ni", "V", "V", "V", "V", "V", "V", "V", "V", "Ni", "Ni", "Ni", "Ni", "Ni", "Ni", "Ni", "Ni", "Ni", "Ni", "Ni", "Ni", "Ga", "Ni", "Ni", "Ni", "Ga", "Ga", "Ga", "Sb", "Sb", "Sb", "Sb", "Sb", "Ga", "Ga", "Ga", "Ga", "Ga", "Ga", "As", "As", "As", "As", "As", "As", "Ga", "Ga", "Ga", "Ga", "Ga", "Ga", "Sb", "Sb", "Sb", "Sb", "Sb", "Sb", "Ga", "Ga", "Ga", "Ga", "Ga", "Ga", "As", "As", "As", "As", "As", "As", "Ga", "Ga", "Ga", "Ga", "Ga", "Ga", "Sb", "Sb", "Sb", "Sb", "Sb", "Sb", "Ga", "Ga", "Ga", "Ga", "Ga", "Ga", "As", "As", "As", "As", "As", "As", "Ga", "Ga", "Ga", "Ga", "Ga", "Ga", "Ga", "Sb", "Sb", "Sb", "Sb", "Sb", "Sb", "Ga", "Ga", "Ga", "Ga", "Ga", "As", "As", "As", "As", "As", "Ni", "Ni", "Ni", "Ni", "Ni", "Ni", "Ni", "Ni", "Ni", "Ni", "Ni", "Ni", "Ni", "Ni", "Ni", "Ni", "V", "V", "V", "V", "V", "V", "V", "V", "Ni", "Ni", "Ni", "Ni", "Ni", "Ni", "Ni", "Ni", "Ni", "Ni", "Ni", "Ni", "Ni", "Ni", "Ni", "Ni", "Ni", "Ni", "Ni", "Ni", "Ni", "Ni", "Ni", "Ni", "V", "V", "V", "V", "V", "V", "V", "V", "Ni", "Ni", "Ni", "Ni", "Ni", "Ni", "Ni", "Ni", "Ni", "Ni", "Ni", "Ni", "Ni", "Ni", "Ni", "Ni", "Ni", "Ni", "Ni", "Ni", "Ni", "Ni", "Ni", "Ni", "V", "V", "V", "V", "V", "V", "V", "V", "Ni", "Ni", "Ni", "Ni", "Ni", "Ni", "Ni", "Ni"], "cartesian_positions_angstrom": [[-4.468, 9.517, -14.998], [-1.885, 11.58, -14.98], [0.228, 3.24, -14.995], [-3.438, 5.325, -14.996], [-0.827, 7.407, -14.977], [-7.101, 7.412, -14.969], [-5.513, 13.68, -14.987], [1.768, 9.487, -14.984], [-2.05, 3.439, -14.186], [-4.118, 11.809, -14.151], [0.611, 5.543, -14.162], [-6.707, 9.736, -14.158], [-0.486, 9.687, -14.158], [3.156, 7.617, -14.147], [-3.077, 7.633, -14.16], [-1.514, 13.9, -14.145], [-0.16, 11.981, -13.447], [-1.624, 5.767, -13.415], [-5.285, 7.853, -13.4], [0.929, 7.782, -13.364], [-0.605, 1.56, -13.378], [-2.709, 9.902, -13.345], [-6.301, 12.031, -13.34], [-3.755, 14.089, -13.338], [-0.253, 3.867, -12.639], [-7.58, 8.063, -12.608], [1.311, 10.09, -12.592], [-4.896, 10.137, -12.555], [-3.861, 5.92, -12.575], [-2.4, 12.251, -12.535], [-1.389, 8.055, -12.5], [2.363, 5.938, -12.491], [-6.127, 6.293, -11.738], [-7.175, 10.425, -11.765], [2.682, 8.272, -11.683], [-0.944, 10.441, -11.704], [-2.468, 3.906, -11.7], [0.037, 6.18, -11.697], [-3.77, 8.172, -11.447], [-4.734, 12.389, -11.404], [-0.736, 12.778, -10.877], [-5.996, 8.623, -10.883], [1.296, 4.307, -10.788], [0.38, 8.554, -10.692], [-4.195, 14.766, -10.59], [-3.194, 10.518, -10.586], [-2.272, 6.401, -10.568], [-0.866, 2.083, -10.397], [-4.076, 8.29, -8.924], [-4.291, 12.518, -8.838], [4.051, 8.392, -8.624], [0.148, 5.04, -8.639], [-4.227, 4.321, -8.556], [0.022, 7.524, -8.21], [-2.189, 12.532, -7.314], [-6.225, 8.345, -7.418], [-6.245, 12.522, -7.267], [2.094, 8.319, -7.12], [-2.033, 4.221, -7.383], [-2.145, 8.342, -7.279], [-2.102, 10.447, -5.914], [-6.276, 6.282, -5.933], [-6.261, 10.408, -5.932], [2.126, 6.198, -5.842], [2.093, 10.51, -5.909], [-2.122, 6.245, -5.903], [0.0, 10.439, -4.326], [-4.176, 6.264, -4.326], [-4.176, 10.439, -4.326], [-4.176, 14.615, -4.326], [0.0, 2.088, -4.326], [0.0, 6.264, -4.326], [-4.176, 4.176, -2.748], [-4.176, 8.351, -2.748], [-4.176, 12.527, -2.748], [0.0, 0.0, -2.748], [0.0, 4.176, -2.748], [0.0, 8.351, -2.748], [-2.088, 12.527, -1.374], [-6.264, 8.351, -1.374], [-6.264, 12.527, -1.374], [2.088, 8.351, -1.374], [-2.088, 4.176, -1.374], [-2.088, 8.351, -1.374], [-2.088, 10.439, 0.0], [-6.264, 6.264, 0.0], [-6.264, 10.439, 0.0], [2.088, 6.264, 0.0], [2.088, 10.439, 0.0], [-2.088, 6.264, 0.0], [0.0, 10.439, 1.579], [-4.176, 6.264, 1.579], [-4.176, 10.439, 1.579], [-4.176, 14.615, 1.579], [0.0, 2.088, 1.579], [0.0, 6.264, 1.579], [-4.176, 4.176, 3.158], [-4.176, 8.351, 3.158], [-4.176, 12.527, 3.158], [0.0, 0.0, 3.158], [0.0, 4.176, 3.158], [0.0, 8.351, 3.158], [-2.088, 12.527, 4.531], [-6.264, 8.351, 4.531], [-6.264, 12.527, 4.531], [2.088, 8.351, 4.531], [-2.088, 4.176, 4.531], [-2.088, 8.351, 4.531], [-2.069, 10.468, 5.847], [-6.263, 6.233, 6.011], [-6.347, 10.418, 5.859], [2.063, 6.3, 5.972], [2.217, 10.443, 5.878], [-2.031, 6.231, 5.945], [-0.065, 4.292, 8.294], [-0.015, 6.77, 7.535], [0.052, 11.018, 7.364], [-4.156, 14.786, 7.689], [-4.144, 5.561, 7.571], [-4.239, 10.006, 7.563], [0.063, 1.79, 7.586], [-1.774, 9.668, 8.88], [-4.452, 12.38, 8.735], [-3.872, 16.005, 10.305], [-5.399, 9.701, 10.343], [-4.354, 5.601, 10.344], [0.868, 9.713, 10.518], [-1.836, 7.585, 10.545], [1.912, 5.596, 10.484], [-0.756, 3.553, 10.608], [-2.748, 11.872, 10.543], [0.658, 1.674, 11.173], [-1.436, 9.979, 11.234], [-0.368, 5.847, 11.282], [2.219, 7.899, 11.242], [-3.002, 3.684, 11.267], [-5.101, 12.092, 11.143], [-4.056, 7.88, 11.291], [-2.442, 14.182, 11.25], [-6.357, 8.15, 12.031], [0.996, 3.986, 12.116], [-0.088, 8.146, 12.134], [-2.695, 6.002, 12.122], [-3.736, 10.25, 12.094], [-1.623, 1.853, 12.121], [-4.753, 14.419, 12.109], [-1.074, 12.332, 12.105], [-0.232, 0.022, 12.877], [-5.99, 10.456, 12.88], [-4.951, 6.292, 12.904], [-2.356, 8.383, 12.981], [0.278, 10.468, 12.977], [1.326, 6.296, 12.971], [-3.377, 12.572, 12.965], [-1.297, 4.223, 13.008], [-5.607, 12.736, 13.704], [-4.584, 8.575, 13.698], [-2.992, 14.85, 13.703], [1.7, 8.573, 13.724], [-0.919, 6.49, 13.748], [-1.951, 10.665, 13.725], [-3.528, 4.383, 13.736], [0.142, 2.313, 13.717], [-6.818, 8.79, 14.514], [-4.21, 10.868, 14.526], [-3.176, 6.692, 14.542], [-0.554, 8.792, 14.554], [3.11, 6.704, 14.532], [-1.599, 12.972, 14.537], [0.496, 4.613, 14.551], [-2.114, 2.519, 14.546], [-3.858, 13.184, 15.347], [-2.823, 9.008, 15.358], [0.846, 6.929, 15.36], [-6.463, 11.098, 15.339], [-5.427, 6.93, 15.346], [-0.205, 11.102, 15.369], [-1.778, 4.836, 15.374], [-0.722, 0.658, 15.338], [-2.449, 11.303, 16.156], [-1.404, 7.129, 16.17], [2.257, 5.043, 16.16], [-5.062, 9.214, 16.153], [-4.02, 5.042, 16.174], [1.21, 9.216, 16.167], [-0.353, 2.948, 16.158], [-3.485, 15.48, 16.152], [-2.077, 13.591, 16.959], [-1.036, 9.422, 16.965], [2.628, 7.333, 16.958], [-4.686, 11.505, 16.952], [-3.644, 7.33, 16.963], [-2.599, 3.155, 16.967], [0.01, 5.246, 16.962], [-7.296, 9.414, 16.948], [-4.333, 13.814, 17.772], [-3.295, 9.643, 17.78], [0.368, 7.558, 17.782], [1.406, 3.374, 17.767], [-5.899, 7.547, 17.771], [-0.68, 11.729, 17.786], [-2.25, 5.468, 17.786], [-1.2, 1.287, 17.772], [-2.936, 11.949, 18.597], [-1.891, 7.778, 18.595], [1.758, 5.685, 18.587], [-5.553, 9.858, 18.586], [-4.505, 5.683, 18.599], [0.716, 9.864, 18.599], [-0.849, 3.597, 18.589], [-3.978, 16.121, 18.59], [-1.525, 10.062, 19.397], [-0.486, 5.892, 19.386], [-5.177, 12.146, 19.375], [-4.13, 7.973, 19.391], [-3.088, 3.799, 19.401], [2.134, 7.977, 19.392], [0.56, 1.71, 19.394], [-2.563, 14.232, 19.398], [-1.156, 12.354, 20.219], [-0.105, 8.186, 20.211], [-4.82, 14.428, 20.19], [-3.767, 10.263, 20.197], [-2.715, 6.098, 20.203], [-1.681, 1.917, 20.2], [0.938, 4.002, 20.195], [-6.368, 8.178, 20.202]]}}, {"contact_face": "(110)", "contact_strains_percent": [3.0, -3.8], "area_angstrom2": 104.6, "formula": "As27Ga48Ni103Sb24V30", "electron_barrier_eV": 0.33, "hole_barrier_eV": 0.08, "interface_energy_J_per_m2": 0.93, "rough_electron_barriers_at_the_semiconductors_upper_and_lower_faces_from_the_field_in_its_middle_eV": [0.5, 0.17], "depth_of_the_deepest_atom_whose_bonding_differs_from_the_bulks_angstrom": 4.4, "k_mesh": [4, 2, 1], "largest_force_eV_per_angstrom": 0.047, "relaxation_settled": true, "thickest_mixed_layer_angstrom": 0.5, "contact_atoms": 133, "contact_atoms_over_3.6_angstrom_from_the_semiconductors": 84, "structure_from_the_learned_potential": {"lattice_angstrom": [[8.351, 0.0, 0.0], [0.0, 12.527, 0.0], [1.204, 1.426, 37.801]], "species": ["Ni", "Ni", "Ni", "Ni", "Ni", "Ni", "Ni", "Ni", "Ni", "Ni", "Ni", "Ni", "V", "V", "V", "Ni", "Ni", "V", "Ni", "Ni", "Ni", "V", "V", "Ni", "Ni", "Ni", "Ni", "Ni", "Ni", "Ni", "Ni", "Ni", "Ni", "Ni", "Ni", "Ni", "As", "As", "As", "As", "As", "Ga", "Ga", "Ga", "Ni", "Ga", "Ga", "Ga", "Sb", "Sb", "Sb", "Sb", "Sb", "Sb", "Ga", "Ga", "Ga", "Ga", "Ga", "Ga", "As", "As", "As", "As", "As", "As", "Ga", "Ga", "Ga", "Ga", "Ga", "Ga", "Sb", "Sb", "Sb", "Sb", "Sb", "Sb", "Ga", "Ga", "Ga", "Ga", "Ga", "Ga", "As", "As", "As", "As", "As", "As", "Ga", "Ga", "Ga", "Ga", "Ga", "Ga", "Sb", "Sb", "Sb", "Sb", "Sb", "Sb", "Ga", "Ga", "Ga", "Ga", "Ga", "Ga", "As", "As", "As", "As", "As", "As", "Ga", "Ga", "Ga", "Ga", "Ga", "Ga", "Sb", "Sb", "Sb", "Sb", "Sb", "Sb", "Ga", "Ga", "As", "As", "Ga", "Ga", "Ga", "Ga", "As", "As", "Ni", "Ni", "Ni", "Ni", "Ni", "Ni", "Ni", "Ni", "Ni", "Ni", "Ni", "Ni", "Ni", "Ni", "V", "V", "Ni", "Ni", "Ni", "Ni", "V", "V", "V", "V", "Ni", "Ni", "Ni", "Ni", "Ni", "Ni", "Ni", "Ni", "Ni", "Ni", "Ni", "Ni", "V", "V", "V", "V", "V", "V", "Ni", "Ni", "Ni", "Ni", "Ni", "Ni", "Ni", "Ni", "Ni", "Ni", "Ni", "Ni", "Ni", "Ni", "Ni", "Ni", "Ni", "Ni", "V", "V", "V", "V", "V", "V", "Ni", "Ni", "Ni", "Ni", "Ni", "Ni", "Ni", "Ni", "Ni", "Ni", "Ni", "Ni", "Ni", "Ni", "Ni", "Ni", "Ni", "Ni", "V", "V", "V", "V", "V", "V", "Ni", "Ni", "Ni", "Ni", "Ni", "Ni"], "cartesian_positions_angstrom": [[5.796, 6.352, -16.59], [7.169, 10.538, -16.571], [4.366, 8.438, -16.584], [7.218, 4.266, -16.578], [0.207, 8.451, -16.577], [0.238, 2.177, -16.552], [3.039, 4.264, -16.561], [1.624, 6.35, -16.565], [4.416, 2.18, -16.537], [2.964, 10.526, -16.544], [5.795, 0.112, -16.542], [1.63, 0.082, -16.527], [5.032, 10.559, -15.391], [7.894, 6.35, -15.398], [3.716, 6.358, -15.382], [6.441, 8.423, -15.36], [7.891, 0.113, -15.349], [6.511, 2.218, -15.311], [5.14, 4.285, -15.333], [0.977, 4.255, -15.313], [2.274, 8.431, -15.316], [2.338, 2.164, -15.281], [0.864, 10.524, -15.276], [3.723, 0.093, -15.213], [7.048, 10.459, -14.099], [2.934, 10.508, -14.059], [5.813, 6.374, -14.072], [0.158, 8.384, -14.053], [4.444, 2.191, -14.044], [7.275, 4.302, -14.049], [4.347, 8.45, -14.035], [0.239, 2.156, -14.02], [5.842, 0.162, -14.022], [1.65, 6.361, -14.015], [1.646, 0.121, -14.001], [3.094, 4.296, -13.99], [7.912, 12.345, -13.006], [5.245, 4.209, -12.934], [1.034, 4.191, -12.887], [6.415, 8.501, -12.889], [2.17, 8.574, -12.816], [4.923, 10.837, -12.784], [7.924, 6.351, -12.683], [3.742, 6.423, -12.647], [0.745, 10.429, -12.55], [2.408, 1.881, -12.437], [6.223, 1.826, -12.185], [2.582, 11.744, -11.916], [0.069, 2.042, -10.49], [4.18, 2.038, -10.365], [8.037, 10.42, -10.228], [5.037, 10.508, -10.145], [4.659, 6.286, -10.109], [7.577, 6.24, -10.087], [8.224, 4.02, -8.756], [8.355, 0.048, -8.736], [4.286, 8.409, -8.641], [4.148, 4.101, -8.692], [8.254, 8.371, -8.632], [4.274, 0.048, -8.656], [6.326, 0.071, -7.243], [6.215, 4.115, -7.262], [6.269, 8.379, -7.139], [2.118, 12.509, -7.368], [2.016, 4.184, -7.389], [2.096, 8.356, -7.391], [6.269, 10.513, -5.869], [6.264, 2.092, -5.857], [6.26, 6.224, -5.882], [2.086, 10.445, -5.947], [2.088, 2.085, -5.957], [2.088, 6.26, -5.955], [0.0, 10.439, -4.326], [8.351, 2.088, -4.326], [0.0, 6.264, -4.326], [4.176, 10.439, -4.326], [4.176, 2.088, -4.326], [4.176, 6.264, -4.326], [0.0, 0.0, -2.748], [8.351, 4.176, -2.748], [8.351, 8.351, -2.748], [4.176, 12.527, -2.748], [4.176, 4.176, -2.748], [4.176, 8.351, -2.748], [6.264, 0.0, -1.374], [6.264, 4.176, -1.374], [6.264, 8.351, -1.374], [2.088, 12.527, -1.374], [2.088, 4.176, -1.374], [2.088, 8.351, -1.374], [6.264, 10.439, 0.0], [6.264, 2.088, 0.0], [6.264, 6.264, 0.0], [2.088, 10.439, 0.0], [2.088, 2.088, 0.0], [2.088, 6.264, 0.0], [0.0, 10.439, 1.579], [8.351, 2.088, 1.579], [0.0, 6.264, 1.579], [4.176, 10.439, 1.579], [4.176, 2.088, 1.579], [4.176, 6.264, 1.579], [0.0, 0.0, 3.158], [8.351, 4.176, 3.158], [8.351, 8.351, 3.158], [4.176, 12.527, 3.158], [4.176, 4.176, 3.158], [4.176, 8.351, 3.158], [6.264, 0.0, 4.531], [6.264, 4.176, 4.531], [6.264, 8.351, 4.531], [2.088, 12.527, 4.531], [2.088, 4.176, 4.531], [2.088, 8.351, 4.531], [6.272, 10.36, 5.95], [6.278, 2.128, 5.981], [6.279, 6.297, 5.878], [2.097, 10.36, 5.95], [2.102, 2.128, 5.981], [2.103, 6.297, 5.878], [4.16, 9.584, 7.44], [8.336, 9.584, 7.441], [4.206, 6.68, 7.464], [0.031, 6.68, 7.463], [8.361, 2.418, 7.581], [4.186, 2.418, 7.581], [7.59, 3.729, 9.842], [3.414, 3.729, 9.842], [2.182, 11.876, 9.961], [6.358, 11.876, 9.961], [0.743, 1.472, 9.994], [4.919, 1.472, 9.995], [3.697, 9.607, 10.072], [7.872, 9.606, 10.072], [6.119, 5.976, 10.105], [1.943, 5.977, 10.105], [5.561, 3.623, 11.231], [1.385, 3.623, 11.231], [7.007, 1.568, 11.26], [2.831, 1.568, 11.26], [4.221, 11.95, 11.259], [0.045, 11.949, 11.258], [8.292, 5.646, 11.289], [4.117, 5.646, 11.289], [5.706, 9.908, 11.295], [1.53, 9.908, 11.295], [6.973, 7.769, 11.323], [2.798, 7.77, 11.323], [0.733, 1.534, 12.535], [4.909, 1.534, 12.536], [0.727, 7.778, 12.517], [4.903, 7.778, 12.518], [7.755, 9.836, 12.546], [3.58, 9.837, 12.546], [6.246, 5.682, 12.557], [2.07, 5.683, 12.557], [2.142, 11.974, 12.564], [7.669, 3.594, 12.574], [6.318, 11.974, 12.563], [3.494, 3.595, 12.574], [4.227, 11.956, 13.769], [0.051, 11.955, 13.768], [1.414, 3.604, 13.782], [5.589, 3.603, 13.783], [6.995, 1.514, 13.792], [2.82, 1.515, 13.792], [1.469, 9.87, 13.788], [5.645, 9.869, 13.787], [8.356, 5.69, 13.802], [4.18, 5.69, 13.801], [2.817, 7.773, 13.789], [6.993, 7.773, 13.789], [2.104, 5.691, 15.025], [3.537, 9.867, 15.002], [4.908, 1.514, 15.012], [6.279, 5.69, 15.024], [7.713, 9.867, 15.003], [0.733, 1.515, 15.007], [7.68, 3.602, 15.03], [0.731, 7.779, 15.004], [2.135, 11.955, 15.035], [3.504, 3.603, 15.03], [4.906, 7.778, 15.004], [6.31, 11.954, 15.034], [0.029, 5.69, 16.273], [1.438, 9.869, 16.264], [2.822, 1.516, 16.278], [4.205, 5.69, 16.273], [5.612, 9.866, 16.262], [6.997, 1.516, 16.276], [1.421, 3.6, 16.282], [2.822, 7.781, 16.267], [4.219, 11.959, 16.274], [5.597, 3.598, 16.285], [6.996, 7.778, 16.266], [0.046, 11.959, 16.272], [3.515, 3.601, 17.524], [4.908, 7.781, 17.496], [6.297, 11.959, 17.507], [7.687, 3.601, 17.524], [0.733, 7.783, 17.493], [2.126, 11.961, 17.52], [0.733, 1.518, 17.519], [2.122, 5.692, 17.51], [3.519, 9.872, 17.503], [4.908, 1.515, 17.527], [6.296, 5.686, 17.511], [7.694, 9.87, 17.5], [1.437, 3.608, 18.759], [2.824, 7.781, 18.737], [4.206, 11.96, 18.758], [5.606, 3.597, 18.767], [6.998, 7.779, 18.732], [0.028, 11.956, 18.747], [2.829, 1.52, 18.775], [4.215, 5.686, 18.755], [5.602, 9.87, 18.744], [6.993, 1.517, 18.771], [0.042, 5.691, 18.751], [1.426, 9.872, 18.744], [4.908, 1.518, 20.075], [6.311, 5.685, 19.992], [7.679, 9.872, 19.991], [0.74, 1.517, 19.994], [2.143, 5.691, 20.002], [3.5, 9.87, 19.996], [2.109, 11.962, 20.008], [3.525, 3.6, 20.029], [4.908, 7.776, 19.983], [6.282, 11.961, 20.001], [7.702, 3.604, 20.021], [0.739, 7.784, 19.98]]}, "structure_relaxed_in_r2scan": {"lattice_angstrom": [[8.351, 0.0, 0.0], [0.0, 12.527, 0.0], [1.205, 1.427, 37.808]], "species": ["Ni", "Ni", "Ni", "Ni", "Ni", "Ni", "Ni", "Ni", "Ni", "Ni", "Ni", "Ni", "V", "V", "V", "Ni", "Ni", "V", "Ni", "Ni", "Ni", "V", "V", "Ni", "Ni", "Ni", "Ni", "Ni", "Ni", "Ni", "Ni", "Ni", "Ni", "Ni", "Ni", "Ni", "As", "As", "As", "As", "As", "Ga", "Ga", "Ga", "Ni", "Ga", "Ga", "Ga", "Sb", "Sb", "Sb", "Sb", "Sb", "Sb", "Ga", "Ga", "Ga", "Ga", "Ga", "Ga", "As", "As", "As", "As", "As", "As", "Ga", "Ga", "Ga", "Ga", "Ga", "Ga", "Sb", "Sb", "Sb", "Sb", "Sb", "Sb", "Ga", "Ga", "Ga", "Ga", "Ga", "Ga", "As", "As", "As", "As", "As", "As", "Ga", "Ga", "Ga", "Ga", "Ga", "Ga", "Sb", "Sb", "Sb", "Sb", "Sb", "Sb", "Ga", "Ga", "Ga", "Ga", "Ga", "Ga", "As", "As", "As", "As", "As", "As", "Ga", "Ga", "Ga", "Ga", "Ga", "Ga", "Sb", "Sb", "Sb", "Sb", "Sb", "Sb", "Ga", "Ga", "As", "As", "Ga", "Ga", "Ga", "Ga", "As", "As", "Ni", "Ni", "Ni", "Ni", "Ni", "Ni", "Ni", "Ni", "Ni", "Ni", "Ni", "Ni", "Ni", "Ni", "V", "V", "Ni", "Ni", "Ni", "Ni", "V", "V", "V", "V", "Ni", "Ni", "Ni", "Ni", "Ni", "Ni", "Ni", "Ni", "Ni", "Ni", "Ni", "Ni", "V", "V", "V", "V", "V", "V", "Ni", "Ni", "Ni", "Ni", "Ni", "Ni", "Ni", "Ni", "Ni", "Ni", "Ni", "Ni", "Ni", "Ni", "Ni", "Ni", "Ni", "Ni", "V", "V", "V", "V", "V", "V", "Ni", "Ni", "Ni", "Ni", "Ni", "Ni", "Ni", "Ni", "Ni", "Ni", "Ni", "Ni", "Ni", "Ni", "Ni", "Ni", "Ni", "Ni", "V", "V", "V", "V", "V", "V", "Ni", "Ni", "Ni", "Ni", "Ni", "Ni"], "cartesian_positions_angstrom": [[5.8, 6.348, -16.601], [7.166, 10.538, -16.588], [4.363, 8.439, -16.593], [7.217, 4.271, -16.589], [0.204, 8.449, -16.594], [0.241, 2.172, -16.561], [3.037, 4.267, -16.566], [1.623, 6.348, -16.579], [4.415, 2.171, -16.546], [2.967, 10.527, -16.553], [5.792, 0.096, -16.551], [1.633, 0.08, -16.527], [5.031, 10.547, -15.384], [7.897, 6.351, -15.378], [3.716, 6.359, -15.364], [6.441, 8.418, -15.371], [7.892, 0.109, -15.354], [6.517, 2.212, -15.301], [5.138, 4.282, -15.348], [0.974, 4.254, -15.323], [2.27, 8.417, -15.331], [2.348, 2.165, -15.272], [0.854, 10.506, -15.283], [3.728, 0.101, -15.207], [7.06, 10.462, -14.106], [2.939, 10.518, -14.066], [5.809, 6.371, -14.062], [0.154, 8.384, -14.054], [4.449, 2.201, -14.043], [7.265, 4.295, -14.046], [4.34, 8.45, -14.028], [0.25, 2.173, -14.035], [5.834, 0.156, -14.005], [1.656, 6.352, -13.989], [1.638, 0.134, -13.998], [3.094, 4.282, -13.97], [7.897, 12.349, -12.983], [5.238, 4.22, -12.918], [1.018, 4.223, -12.881], [6.413, 8.506, -12.875], [2.185, 8.552, -12.834], [4.931, 10.793, -12.783], [7.903, 6.358, -12.688], [3.751, 6.429, -12.641], [0.718, 10.397, -12.532], [2.39, 1.882, -12.437], [6.243, 1.826, -12.187], [2.557, 11.706, -11.951], [0.088, 2.053, -10.496], [4.185, 2.038, -10.382], [8.049, 10.425, -10.213], [5.049, 10.51, -10.148], [4.654, 6.287, -10.123], [7.568, 6.252, -10.1], [8.227, 4.04, -8.758], [8.354, 0.055, -8.727], [4.286, 8.412, -8.638], [4.151, 4.106, -8.696], [8.253, 8.366, -8.616], [4.277, 0.05, -8.656], [6.324, 0.069, -7.24], [6.217, 4.109, -7.263], [6.265, 8.38, -7.133], [2.117, 12.507, -7.361], [2.02, 4.181, -7.381], [2.097, 8.357, -7.373], [6.267, 10.512, -5.867], [6.264, 2.092, -5.854], [6.259, 6.218, -5.887], [2.085, 10.441, -5.94], [2.089, 2.083, -5.954], [2.092, 6.259, -5.952], [0.0, 10.439, -4.326], [8.351, 2.088, -4.326], [0.0, 6.264, -4.326], [4.176, 10.439, -4.326], [4.176, 2.088, -4.326], [4.176, 6.264, -4.326], [0.0, 0.0, -2.748], [8.351, 4.176, -2.748], [8.351, 8.351, -2.748], [4.176, 12.527, -2.748], [4.176, 4.176, -2.748], [4.176, 8.351, -2.748], [6.264, 0.0, -1.374], [6.264, 4.176, -1.374], [6.264, 8.351, -1.374], [2.088, 12.527, -1.374], [2.088, 4.176, -1.374], [2.088, 8.351, -1.374], [6.264, 10.439, 0.0], [6.264, 2.088, 0.0], [6.264, 6.264, 0.0], [2.088, 10.439, 0.0], [2.088, 2.088, 0.0], [2.088, 6.264, 0.0], [0.0, 10.439, 1.579], [8.351, 2.088, 1.579], [0.0, 6.264, 1.579], [4.176, 10.439, 1.579], [4.176, 2.088, 1.579], [4.176, 6.264, 1.579], [0.0, 0.0, 3.158], [8.351, 4.176, 3.158], [8.351, 8.351, 3.158], [4.176, 12.527, 3.158], [4.176, 4.176, 3.158], [4.176, 8.351, 3.158], [6.264, 0.0, 4.531], [6.264, 4.176, 4.531], [6.264, 8.351, 4.531], [2.088, 12.527, 4.531], [2.088, 4.176, 4.531], [2.088, 8.351, 4.531], [6.283, 10.368, 5.957], [6.263, 2.121, 5.979], [6.276, 6.294, 5.887], [2.107, 10.368, 5.957], [2.088, 2.121, 5.98], [2.1, 6.294, 5.887], [4.173, 9.624, 7.443], [8.349, 9.624, 7.443], [4.2, 6.71, 7.46], [0.024, 6.71, 7.459], [8.34, 2.403, 7.598], [4.164, 2.403, 7.598], [7.591, 3.747, 9.831], [3.416, 3.746, 9.83], [2.177, 11.88, 9.953], [6.353, 11.879, 9.952], [0.739, 1.46, 10.0], [4.915, 1.46, 10.001], [3.694, 9.624, 10.062], [7.871, 9.623, 10.062], [6.132, 5.974, 10.094], [1.958, 5.974, 10.094], [5.544, 3.628, 11.199], [1.37, 3.629, 11.199], [7.005, 1.58, 11.248], [2.829, 1.579, 11.248], [4.223, 11.942, 11.265], [0.048, 11.942, 11.265], [8.306, 5.661, 11.287], [4.13, 5.661, 11.288], [5.704, 9.892, 11.293], [1.529, 9.894, 11.294], [6.984, 7.766, 11.299], [2.808, 7.767, 11.299], [0.736, 1.543, 12.534], [4.911, 1.543, 12.535], [0.729, 7.797, 12.496], [4.905, 7.796, 12.495], [7.751, 9.835, 12.547], [3.575, 9.835, 12.548], [6.252, 5.684, 12.558], [2.076, 5.686, 12.558], [2.147, 11.978, 12.56], [7.67, 3.584, 12.546], [6.322, 11.978, 12.558], [3.495, 3.584, 12.546], [4.228, 11.957, 13.768], [0.052, 11.956, 13.766], [1.413, 3.607, 13.774], [5.588, 3.606, 13.775], [6.996, 1.509, 13.789], [2.821, 1.51, 13.79], [1.469, 9.883, 13.789], [5.645, 9.882, 13.788], [8.358, 5.692, 13.798], [4.182, 5.691, 13.798], [2.821, 7.779, 13.783], [6.997, 7.778, 13.783], [2.107, 5.689, 15.013], [3.54, 9.869, 14.993], [4.909, 1.517, 15.004], [6.282, 5.688, 15.012], [7.716, 9.868, 14.994], [0.734, 1.518, 14.998], [7.681, 3.601, 15.024], [0.734, 7.783, 14.999], [2.138, 11.959, 15.039], [3.506, 3.601, 15.024], [4.908, 7.782, 14.998], [6.313, 11.957, 15.038], [0.029, 5.691, 16.266], [1.44, 9.87, 16.257], [2.822, 1.518, 16.274], [4.205, 5.69, 16.267], [5.614, 9.867, 16.255], [6.997, 1.517, 16.271], [1.422, 3.602, 16.278], [2.823, 7.78, 16.26], [4.221, 11.961, 16.275], [5.596, 3.598, 16.281], [6.997, 7.777, 16.26], [0.047, 11.961, 16.271], [3.517, 3.602, 17.523], [4.909, 7.781, 17.493], [6.3, 11.959, 17.504], [7.69, 3.602, 17.52], [0.735, 7.782, 17.491], [2.127, 11.96, 17.518], [0.735, 1.519, 17.521], [2.124, 5.694, 17.509], [3.521, 9.872, 17.501], [4.91, 1.515, 17.528], [6.297, 5.687, 17.509], [7.695, 9.869, 17.497], [1.438, 3.611, 18.758], [2.825, 7.782, 18.734], [4.205, 11.958, 18.755], [5.607, 3.598, 18.767], [6.999, 7.775, 18.729], [0.028, 11.956, 18.745], [2.828, 1.522, 18.78], [4.217, 5.686, 18.755], [5.602, 9.868, 18.743], [6.994, 1.517, 18.775], [0.042, 5.69, 18.752], [1.425, 9.873, 18.744], [4.91, 1.517, 20.076], [6.311, 5.685, 20.003], [7.677, 9.868, 19.995], [0.742, 1.519, 20.008], [2.145, 5.695, 20.008], [3.503, 9.868, 20.004], [2.11, 11.964, 20.006], [3.528, 3.602, 20.035], [4.91, 7.776, 19.981], [6.281, 11.958, 19.998], [7.706, 3.602, 20.025], [0.74, 7.785, 19.977]]}}], "notes_on_the_results": {"notes": ["at electron barriers under 0.19 eV the Fermi level is inside r²SCAN's own conduction band, whose electrons may hold the barrier up", "at hole barriers under −0.03 eV the Fermi level is inside r²SCAN's own valence band, whose holes may hold the barrier up", "in 2 of its 4 cells the two crystals have mixed, so the interface isn't abrupt: the barrier there is that of the mixed layer found, and not of the contact's own crystal and face, and the interface energy includes the heat of that reaction, as far as this thin cell and short search let it go", "the search could add or remove atoms at the chemical potentials given, as if from a reservoir, and the interface energy includes what that gained; had the two crystals been their only source, with pure elements left over or the alloy's proportions shifted, the same cells would give 1.08 J/m², or less if those elements reacted in turn", "along (001) this ordered alloy is a stack of pure planes, and the search tried only three of each face's four endings, so which parent compound's layer meets the contact, and a surplus of up to a plane, may come from that limit or from only a slight preference"]}, "run_times": ["structure search with the learned potential PET-MAD, 8 runs (136 to 232 atoms): 836 to 1,786 s each on 16 vCPUs (AMD EPYC, Intel Xeon).", "r²SCAN relaxation in our DFT code (136 atoms): 139 s on 16 vCPUs (AMD EPYC).", "r²SCAN single point in our DFT code (136 atoms): 1,336 s on 16 vCPUs (AMD EPYC).", "r²SCAN relaxation in our DFT code, 3 runs (227 to 232 atoms): 235 to 496 s each on 60 vCPUs (AMD EPYC, Intel Xeon).", "r²SCAN single point in our DFT code, 3 runs (227 to 232 atoms): 232 to 412 s each on 60 vCPUs (AMD EPYC)."]}